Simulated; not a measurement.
{"formula": "Na2(SH)Br", "space_group": "P2_1/m", "property": "spin–orbit splittings at the band edges", "method": {"name": "r²SCAN with spin–orbit coupling", "program": "dft", "known_error": "In our tests on 11 semiconductors with no atom heavier than tellurium, r²SCAN's split-off energies were typically 5% under the measured ones (in Carrier and Wei, arXiv:cond-mat/0403409), while its gaps are usually too narrow, and its spin splittings have had only one test against measurement (Sakano et al., arXiv:1205.3005)."}, "notes": ["The bands, and so the gap, were made self-consistent with spin–orbit coupling, with no atom moved.", "The crystal has an inversion, which with time reversal keeps every level twofold, so no band's spins are split.", "Coordinates of k are in the reciprocal axes of the conventional cell.", "The remaining notes are on the crystal's structure and ground state.", "The gap in r²SCAN is typically 20 to 30% too narrow, by our tests."], "structure": {"cell": {"a": 5.958, "b": 4.324, "c": 8.11, "beta": 96.34}, "sites": [["Na", "2e", 0.2146, 0.25, 0.3639], ["Na", "2e", 0.2643, 0.25, 0.8943], ["H", "2e", 0.6212, 0.25, 0.7403], ["S", "2e", 0.7697, 0.25, 0.8779], ["Br", "2e", 0.7278, 0.25, 0.3748]], "relaxed_in": "r²SCAN", "starting_structure": "a calculated one from the Alexandria database"}, "values": {"r²SCAN_gap_without_the_coupling_eV": 4.02, "r²SCAN_gap_with_the_coupling_eV": 4.02, "valence_top_at": "zone-boundary point k = (0, 0, 0.5)", "conduction_bottom_at": "Γ", "valence_spin_splitting_meV": 0, "valence_spin_splitting_coefficient_α_eV_Å": 0, "conduction_spin_splitting_meV": 0, "conduction_spin_splitting_coefficient_α_eV_Å": 0}, "ground_state": {"method": "r²SCAN", "program": "dft", "energy_above_hull_meV_per_atom": 5, "magnetic_order": "none"}, "notes_on_the_results": {"notes": ["Without the coupling, neither edge is a threefold level that lies clear of the other bands, so no split-off energy is given."]}, "run_times": {"this_property": ["r²SCAN+SOC single point with band energies (10 atoms, 48 k-points, with a search for the band edges over many further k-points): 9 s on 16 vCPUs (Intel Xeon)."]}}